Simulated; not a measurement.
{"formula": "K3NaZn2Ge2", "space_group": "Pm", "property": "effective masses", "method": {"name": "r²SCAN without spin–orbit coupling or phonons, as the bare bands' conductivity masses, averaged over each edge's carriers at 300 K", "program": "The DFT code and BoltzTraP2 26.3.1", "known_error": "In our tests against HSE06 with spin–orbit coupling, r²SCAN's mean masses were 8% off for the electrons of 12 semiconductors and 13% off for the holes of nine, which were mostly too light."}, "notes": ["A carrier's mass is the harmonic mean over directions.", "The distance to the next band is the least at one k-point, among the states within 0.1 eV of the edge.", "Coordinates of k are in the reciprocal axes of the conventional cell."], "caution": "The crystal's structure or ground state is in some doubt; see the notes after the results.", "structure": {"cell": {"a": 6.306, "b": 5.859, "c": 6.537, "beta": 105.01}, "sites": [["K", "1a", 0, 0, 0], ["K", "1a", 0.3571, 0, 0.678], ["K", "1b", 0.0809, 0.5, 0.3782], ["Na", "1b", 0.7177, 0.5, 0.6977], ["Zn", "2c", 0.5474, 0.247, 0.2037], ["Ge", "1a", 0.7889, 0, 0.4517], ["Ge", "1b", 0.332, 0.5, 0.9422]], "relaxed_in": "r²SCAN", "starting_structure": "a calculated one from the Open Quantum Materials Database"}, "values": {"electron_mass_mₑ": 0.6, "electron_masses_by_direction_mₑ": {"along b": 0.34, "at 13° from [10−1]": 0.89, "at 15° from [101]": 1.1}, "electron_density_of_states_mass_mₑ": 0.94, "effective_density_of_conduction_states_at_300_K_per_cm3": 2.3e+19, "conduction_bottom_at": "near k = (0.09, 0, 0.07)", "distance_to_the_next_conduction_band_eV": 0.37, "hole_mass_mₑ": 1.0, "hole_masses_by_direction_mₑ": {"at 16° from c": 0.59, "along b": 1.0, "at 16° from the normal to the bc plane": 3.5}, "hole_density_of_states_mass_mₑ": 1.3, "effective_density_of_valence_states_at_300_K_per_cm3": 3.6e+19, "valence_top_at": "zone-boundary point k = (0.5, 0, −0.5)", "distance_to_the_next_valence_band_eV": 0.71}, "ground_state": {"method": "r²SCAN", "program": "dft", "energy_above_hull_meV_per_atom": 15, "magnetic_order": "none"}, "notes_on_the_results": {"notes": ["The remaining notes are on the crystal's structure and ground state.", "In r²SCAN, a gap as narrow as this crystal's is often half the real one, or less."]}, "run_times": {"this_property": ["r²SCAN single point with band energies, 3 runs (8 atoms, 96 k-points): from 8 s (bands at 1 k-point) to 16 s (bands at 75 k-points) on 4 vCPUs (AMD EPYC), summing to 33 s.", "r²SCAN single point with band energies, 4 runs (8 atoms, 96 k-points): from 17 s (bands at 290 k-points) to 29 s (bands at 320 k-points) on 16 vCPUs (Intel Xeon), summing to 90 s.", "BoltzTraP2, band interpolation and Boltzmann transport (8 atoms, 4 bands, 608 irreducible k-points): 28 s on 4 vCPUs (AMD EPYC).", "Together these used 28 vCPU-minutes."]}}